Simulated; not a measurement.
{"material": "amorphous Ta₂O₅", "defect": "Nb in place of Ta", "method": "These results are calculated by density functional theory, in the hybrid HSE06 unless a key names another functional. The film is modelled by 6 periodic cells, with no surface, which were chosen from 8 for a low energy and a wide gap. First the learned potential PET-MAD-S 1.6 quenched them from the melt at about 70 K/ps, with springs to keep hot anions from pairing. r²SCAN then aged each by keeping whichever of over 100 local disturbances lowered it, and r²SCAN+rVV10 relaxed it to zero stress. Plain r²SCAN then relaxed its atoms once more. Each site is a random Ta atom of a cell. The film only relaxes about the defect, and isn't melted or annealed with it, so an impurity that was there during growth may be bonded otherwise. Our plane-wave PAW DFT code relaxed each charge at fixed volume and spin, first in r²SCAN (500 eV) from distorted starts and from the neighbouring charges' structures, and then in HSE06 (450 eV) from the best of those, at Γ. Spin–orbit coupling and zero-point motion are left out. Charged cells have Kumagai and Oba's correction, and vertical levels that of Gake et al., both in our own code, with the film's dielectric constants from perturbation theory in r²SCAN, at Γ in one to three of its cells.", "known_error": "In our tests, mostly on vacancies, H and main-group guests in oxides and nitrides, a site's thermodynamic level in HSE06 moved by 0.05 eV in VASP at the same structures (root mean square), by 0.2 in a cell four times as large, and by 0.2 with 60% more starts, which moved a mean of six sites by 0.1. Most hardly moved, and a few by 1 eV or more. Those starts moved HSE06's vertical levels by 0.4 eV, and formation energies in both HSE06 and r²SCAN by 0.2, apart from two sites in Si₃N₄. Where we compared them, HSE06's gaps of such cells lay from about 1.5 eV under measured ones (SiO₂ and AlN) to about 1 over (Nb₂O₅), so whether a level near an edge is in a real film's gap isn't settled.", "check_against_measurements": "In HSE06, eleven vertical levels in amorphous oxides were 0.9 eV from measured absorption, photoemission and detrapping energies (root mean square), which misses our bar of 0.6, though an absorption also has the attraction that these leave out. The error in a change was 1.2 eV, against 2.1 for predicting none. HSE06's thermodynamic levels in two silicate glasses failed against redox potentials in melts: under 80% of pairs were in order, and changes were worse than predicting none. A melt compensates each charge and these cells don't, and the errors follow the defect's charge, by about 1 eV for each unit.", "definitions": "A level is the Fermi level at which two relaxed charges are equal in energy, whatever barrier lies between them. A vertical level keeps the atoms of its first charge, and has no attraction between electron and hole. Each method's edges are its own highest filled and lowest empty levels of the same cell with nothing added. They can be tail states, and they and the film's own traps can lie on the miscoordinated atoms that a fast quench leaves. U is the level at which a charge gains an electron less that at which it loses one. It is given only at sites where every carrier is on or beside the defect, and the spin on the Nb changes in both steps with no bond between anions made or broken, so its mean needn't be the difference of the mean levels. A carrier counts as spread if under about half of it lies in a sphere of 15 atoms' volume. So small a cell can't hold a shallow, hydrogen-like state. A state with no unpaired electron is spin-restricted. Each method has its own state of each charge, which is the lowest that it found, except that one with a spread carrier has to be 0.7 eV lower to count, and one with a carrier trapped elsewhere 0.5 eV. Charges that weren't tried can be lower, as the film itself can trap further carriers. A bond is any contact within 0.45 Å of the covalent radii's sum that no third atom bridges at over 80°. Formation energies have the Fermi level at the method's own valence edge, and exchange atoms with bcc Nb and bcc Ta. They leave out what the glass itself gained, where undoing the defect shows a gain. If the Nb held all the change, its formal valence would be the charge plus 5. An atom's spin or share is that in its Voronoi cell.", "charges_tried": ["+1", "0", "−1", "−2"], "site": "6 of 6", "place_angstrom": [8.71, 1.35, 3.82], "bonds_of_the_Ta_that_was_there_in_r2scan": "O at 1.84, O at 1.95, O at 1.99, O at 2.01, O at 2.06, O at 2.21 Å", "the_host_cells_atoms_by_number_of_bonds_in_r2scan": {"O": {"2": 54, "3": 21}, "Ta": {"4": 1, "5": 9, "6": 18, "7": 2}}, "structure_before_relaxing_made_from_the_r2scan_host": {"lattice_angstrom": [[11.771, -0.259, -0.158], [-0.258, 11.714, 0.072], [-0.147, 0.063, 10.835]], "positions_angstrom": {"O1": [6.88, 5.65, 2.78], "O2": [3.8, 0.93, 8.19], "O3": [10.75, 1.14, 3.87], "O4": [6.19, 8.53, 7.12], "O5": [8.62, 11.17, 3.33], "O6": [0.07, 5.25, 7.31], "O7": [11.25, 5.93, 4.68], "O8": [5.7, 2.17, 9.89], "O9": [7.59, 6.25, 7.73], "O10": [4.79, 5.9, 7.98], "O11": [0.36, 3.97, 9.86], "O12": [8.88, 4.71, 0.42], "O13": [8.34, 9.63, 6.53], "O14": [4.68, 4.22, 3.54], "O15": [10.03, 8.7, 3.91], "O16": [6.92, 3.32, 1.42], "O17": [3.72, 3.0, 0.75], "O18": [0.02, 7.33, 10.18], "O19": [7.99, 8.76, 2.0], "O20": [2.47, 4.02, 6.28], "O21": [2.38, 10.32, 9.46], "O22": [5.54, 10.63, 3.24], "O23": [1.29, 1.76, 7.26], "O24": [2.24, 11.01, 6.67], "O25": [1.93, 5.25, 3.95], "O26": [4.18, 1.75, 5.39], "O27": [5.2, 10.63, 8.81], "O28": [0.22, 9.36, 5.98], "O29": [8.71, 3.28, 3.51], "O30": [5.91, 9.42, 0.52], "O31": [2.63, 3.12, 8.89], "O32": [11.24, 0.87, 9.79], "O33": [4.19, 6.58, 5.5], "O34": [7.0, 7.18, 4.82], "O35": [10.67, 11.43, 1.7], "O36": [6.95, 1.12, 4.34], "O37": [3.32, 9.97, 1.47], "O38": [2.08, 2.46, 3.25], "O39": [4.24, 0.28, 0.14], "O40": [1.94, 1.11, 10.06], "O41": [7.75, 3.27, 7.35], "O42": [1.88, 0.48, 1.67], "O43": [-0.07, 3.37, 5.35], "O44": [5.27, 11.01, 6.23], "O45": [9.28, 1.61, 5.73], "O46": [8.77, 1.92, 9.84], "O47": [9.37, 9.86, 0.3], "O48": [9.12, 7.62, 10.1], "O49": [10.74, 8.2, 1.55], "O50": [4.25, 6.86, 3.08], "O51": [7.81, 0.35, 7.66], "O52": [9.7, 5.87, 2.59], "O53": [6.9, 6.97, 10.6], "O54": [10.74, 9.3, 8.57], "O55": [1.86, 6.74, 6.01], "O56": [1.03, 7.52, 3.08], "O57": [8.87, 1.57, 1.63], "O58": [0.51, 10.06, 0.28], "O59": [6.21, 4.84, 5.71], "O60": [0.43, 10.75, 3.52], "O61": [9.99, 5.4, 8.98], "O62": [2.64, 8.86, 4.65], "O63": [4.86, 3.24, 7.58], "O64": [4.79, 1.31, 2.74], "O65": [1.16, 0.84, 4.98], "O66": [9.68, 7.58, 6.49], "O67": [11.65, 2.16, 1.5], "O68": [6.76, 0.35, 0.83], "O69": [10.55, 11.29, 6.5], "O70": [6.91, 4.48, 9.39], "O71": [3.49, 8.67, 7.61], "O72": [2.02, 6.32, 8.67], "O73": [3.15, 11.3, 4.21], "O74": [10.78, 2.15, 7.67], "O75": [7.52, 9.66, 9.23], "Ta76": [7.51, 8.73, 10.9], "Ta77": [8.28, 4.61, 2.24], "Ta78": [7.33, 2.0, 0.21], "Ta79": [5.55, 5.86, 4.2], "Ta80": [9.51, 9.79, 2.37], "Ta81": [8.82, 1.89, 7.7], "Ta82": [6.67, 10.31, 7.66], "Ta83": [0.74, 2.27, 9.05], "Ta84": [7.74, 7.66, 6.42], "Ta85": [3.79, 2.84, 2.63], "Ta86": [1.61, 10.39, 4.97], "Ta87": [8.26, 5.8, 9.72], "Ta88": [5.14, 0.19, 4.53], "Ta89": [2.67, 7.04, 4.08], "Ta90": [10.46, 1.18, 0.57], "Ta91": [0.7, 1.01, 3.05], "Ta92": [11.39, 1.3, 5.82], "Ta93": [3.27, 2.45, 6.86], "Ta94": [0.82, 4.99, 5.5], "Ta95": [3.26, 6.86, 7.36], "Ta96": [0.15, 5.69, 9.08], "Ta97": [3.45, 10.6, 8.03], "Ta98": [10.39, 9.36, 6.75], "Ta99": [3.81, 2.0, 9.96], "Ta100": [5.1, 10.8, 1.44], "Ta101": [10.8, 8.6, 10.43], "Ta102": [10.94, 7.14, 3.25], "Ta103": [6.14, 4.61, 7.6], "Ta104": [2.13, 10.98, 0.42], "Nb105": [8.71, 1.35, 3.82]}}, "gap_in_hse06_ev": 4.88, "gap_in_r2scan_ev": 3.79, "levels": [{"charges": "+1/0", "above_valence_edge_in_hse06_ev": 0.76, "below_conduction_edge_in_hse06_ev": 4.12, "above_valence_edge_in_r2scan_ev": 0.07, "notes_on_hse06": ["Here the spin changes on the atoms beside the Nb, and hardly on the Nb itself."]}, {"charges": "0/−1", "above_valence_edge_in_hse06_ev": 4.07, "below_conduction_edge_in_hse06_ev": 0.81, "above_valence_edge_in_r2scan_ev": 3.36}, {"charges": "−1/−2", "above_valence_edge_in_hse06_ev": 5.17, "below_conduction_edge_in_hse06_ev": -0.29, "above_valence_edge_in_r2scan_ev": 4.06, "notes_on_hse06": ["Here it lies above the conduction edge, so charge −2 is at best metastable."]}], "vertical_levels": [{"from_charge": "+1", "to_charge": "0", "above_valence_edge_in_hse06_ev": 2.64, "below_conduction_edge_in_hse06_ev": 2.24}, {"from_charge": "0", "to_charge": "−1", "above_valence_edge_in_hse06_ev": 4.9, "below_conduction_edge_in_hse06_ev": -0.03, "notes_on_hse06": ["Here it lies within the conduction band."]}, {"from_charge": "−1", "to_charge": "0", "above_valence_edge_in_hse06_ev": 3.08, "below_conduction_edge_in_hse06_ev": 1.8}, {"from_charge": "−2", "to_charge": "−1", "above_valence_edge_in_hse06_ev": 4.77, "below_conduction_edge_in_hse06_ev": 0.1}], "u_by_charge_in_hse06_ev": {"−1": 1.11}, "states_in_hse06": [{"charge": "+1", "unpaired_electrons": 1, "carriers": "on or beside the defect", "lowest_of_the_charges_tried_at_fermi_levels": "below 0.76 eV", "formation_energy_in_r2scan_ev": 0.61, "correction_included_in_hse06_ev": 0.04, "bonds_of_the_added_Nb": "O at 1.78, O at 1.89, O at 1.98, O at 2.04, O at 2.11, O at 2.25 Å", "atoms_with_most_spin": [{"atom": "O5", "spin": 0.84, "from_the_added_atom_angstrom": 2.1, "bonds": "Nb at 2.11, Ta at 2.13 Å"}, {"atom": "O3", "spin": 0.13, "from_the_added_atom_angstrom": 2.0, "bonds": "Nb at 2.04, Ta at 2.05, Ta at 2.09 Å"}], "other_minima": [{"uncorrected_energy_over_this_in_hse06_ev": -0.29, "unpaired_electrons": 1, "carriers": "some trapped elsewhere in the film"}, {"uncorrected_energy_over_this_in_hse06_ev": 0.48, "unpaired_electrons": 1}, {"uncorrected_energy_over_this_in_hse06_ev": 0.59, "unpaired_electrons": 1}], "unpaired_electrons_tried_in_either_method": [1], "starts": {"HSE06": 4, "r²SCAN": 9}, "largest_force_ev_per_angstrom": 0.047, "relaxed_positions_of_atoms_that_moved_over_0.15_angstrom": {"O5": [8.86, 11.2, 3.49], "O19": [8.12, 9.11, 2.01], "O47": [9.57, 9.83, 0.22], "O53": [7.05, 7.03, 10.71], "O62": [2.5, 8.85, 4.57], "O64": [4.81, 1.43, 2.86], "Ta76": [7.66, 8.82, 10.88], "Ta80": [9.83, 9.75, 2.27], "Nb105": [8.7, 1.5, 3.9]}}, {"charge": "0", "unpaired_electrons": 0, "lowest_of_the_charges_tried_at_fermi_levels": "above 0.76 eV and below 4.07 eV", "formation_energy_in_r2scan_ev": 0.68, "bonds_of_the_added_Nb": "O at 1.80, O at 1.94, O at 1.97, O at 2.03, O at 2.08, O at 2.25 Å", "unpaired_electrons_tried_in_either_method": [0], "starts": {"HSE06": 1, "r²SCAN": 7}, "largest_force_ev_per_angstrom": 0.042}, {"charge": "−1", "unpaired_electrons": 1, "carriers": "on or beside the defect", "lowest_of_the_charges_tried_at_fermi_levels": "above 4.07 eV", "formation_energy_in_r2scan_ev": 4.04, "correction_included_in_hse06_ev": 0.07, "bonds_of_the_added_Nb": "O at 1.83, O at 2.04, O at 2.06, O at 2.12, O at 2.16, O at 2.17 Å", "atoms_with_most_spin": [{"atom": "Nb105", "spin": 0.72}], "unpaired_electrons_tried_in_either_method": [1], "starts": {"HSE06": 1, "r²SCAN": 7}, "largest_force_ev_per_angstrom": 0.034, "relaxed_positions_of_atoms_that_moved_over_0.15_angstrom": {"O5": [8.69, 11.04, 3.35]}}, {"charge": "−2", "unpaired_electrons": 0, "carriers": "on or beside the defect", "formation_energy_in_r2scan_ev": 8.1, "correction_included_in_hse06_ev": 0.21, "bonds_of_the_added_Nb": "O at 1.88, O at 2.04, O at 2.05, O at 2.12, O at 2.14, O at 2.18 Å", "other_minima": [{"uncorrected_energy_over_this_in_hse06_ev": -0.42, "unpaired_electrons": 2, "carriers": "some trapped elsewhere in the film"}], "unpaired_electrons_tried_in_either_method": [0, 2], "starts": {"HSE06": 2, "r²SCAN": 10}, "largest_force_ev_per_angstrom": 0.021, "relaxed_positions_of_atoms_that_moved_over_0.15_angstrom": {"O3": [10.73, 1.28, 3.82], "O5": [8.82, 11.04, 3.35], "O15": [10.17, 8.55, 3.87], "O19": [8.25, 8.71, 2.03], "O30": [6.02, 9.33, 0.64], "O36": [6.9, 0.98, 4.43], "O44": [5.13, 10.98, 6.31], "O47": [9.51, 9.83, 0.31], "O49": [10.9, 8.11, 1.46], "O53": [7.05, 6.91, 10.82], "O56": [1.1, 7.36, 2.96], "O60": [0.18, 10.71, 3.5], "O62": [2.49, 8.88, 4.55], "O64": [4.75, 1.4, 2.86], "O75": [7.55, 9.73, 9.36], "Ta76": [7.65, 8.7, 11.05], "Ta80": [9.82, 9.84, 2.41], "Ta82": [6.69, 10.31, 7.84], "Ta102": [10.99, 7.03, 3.13], "Nb105": [8.61, 1.28, 3.72]}}]}